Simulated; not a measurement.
{"formula": "CaNiPt2", "space_group": "R-3m", "property": "orbital make-up of the electronic states", "method": {"name": "r²SCAN, with Löwdin's projections of the states", "program": "our DFT code", "known_error": "In our tests on 61 crystals, our DFT code and VASP agreed within 0.05 eV on a centre and 1 point on a share nine times in ten, but another choice of orbitals often changes a share by 10 to 60% of itself, and typically moves a centre by 0.1 eV, or by 0.3 for an early metal's d and 0.7 for a metal's p."}, "notes": ["Our DFT code projects the states on free atoms' orbitals, made orthogonal by Löwdin's method, and our own script averages over energy, so counts and shares are approximate.", "A shell's centre is the mean energy of the middle 80% of its filled states, over all its element's atoms, and its marks are the means around their 10% and 90% points. Its count includes its share of the bonds, so a formally empty shell has one too.", "Energies are from the Fermi level, and states are counted down to −12 eV. A shell may have gaps between its marks, so its centre is a mean and needn't be a level. Weight in a distant band can pull a mark far out, and the centre too.", "Densities of states are of both spins, and are converged to about 5%, except beside narrow peaks and in dips. Those at the Fermi level are averaged over about 0.1 eV, so beside a steep edge they take in its tail.", "The rest of the states lies in shells that aren't named, such as most elements' outer s, or in no orbital, as between the atoms. Most metals' empty p shells aren't projected on, so their neighbours' counts and shares take in part of that weight.", "The empty d shell of Ca is projected on for the shares, and not for the counts.", "The d shell of Ca is wide enough to take in part of the neighbours' states, so its weight at the Fermi level can be too high.", "These states are calculated without spin–orbit coupling, which would split Pt 5d."], "caution": "The crystal's structure or ground state is in some doubt; see the notes after the results.", "structure": {"cell": {"a": 5.371, "c": 24.529}, "sites": [["Ca", "3a", 0, 0, 0], ["Ca", "6c", 0, 0, 0.141], ["Ni", "3b", 0, 0, 0.5], ["Ni", "6c", 0, 0, 0.3326], ["Pt", "18h", 0.1664, 0.8336, 0.2512]], "relaxed_in": "r²SCAN", "starting_structure": "a calculated one from the Open Quantum Materials Database"}, "values": {"filled_shells": {"Ni 3d": {"electrons_per_atom": 8.9, "centre_eV": -1.57, "lower_mark_eV": -3.9, "upper_mark_eV": -0.6}, "Pt 5d": {"electrons_per_atom": 9.1, "centre_eV": -3.52, "lower_mark_eV": -5.5, "upper_mark_eV": -1.3}}, "states_at_the_fermi_level_per_eV_per_atom": 0.59, "mean_states_per_eV_per_atom_in_ranges_from_the_fermi_level": {"−1.5 to 0 eV": 1.27, "−0.3 to 0 eV": 0.59, "0 to 0.3 eV": 0.67, "0 to 1.5 eV": 0.47}, "shares_at_the_fermi_level_percent": {"Pt 5d": 41, "Ni 3d": 37, "Ca 3d": 5, "the rest": 17}, "states_at_the_fermi_level_per_eV_per_atom_of_its_element": {"Ca 3d": 0.12, "Ni 3d": 0.88, "Pt 5d": 0.48}}, "ground_state": {"method": "r²SCAN", "program": "our DFT code", "energy_above_hull_meV_per_atom": 68, "magnetic_order": "ferrimagnetic", "kind_of_order_is_decided_in_this_method": false}, "notes_on_the_results": {"notes": ["Within 1.5 eV of the Fermi level the density of states, per eV and atom and averaged over about 0.1 eV, is highest (1.82) at −1.05 eV. Within 1.5 eV of the Fermi level it is lowest (0.24) at +0.80 eV.", "The remaining notes are on the crystal's structure and ground state.", "DFT often gives a metal weak moments that the real one lacks, so this one's may not be real."]}, "run_times": {"this_property": ["Our DFT code, r²SCAN single point with density of states, 2 runs (12 atoms, 8×8×8 k-mesh, 15×15×15 k-mesh for the density of states, spin-polarised): 80 s to 4.2 min each on 16 vCPUs.", "Of these, the runs added for the analysis of the shells (methods run: r²SCAN) used 67 vCPU-minutes.", "Of these, the runs added for the analysis of the Fermi level (methods run: r²SCAN) used 21 vCPU-minutes.", "A calculation may also rest on runs that weren't added for it."]}}